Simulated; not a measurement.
{"formula": "Mg2PtAl3", "space_group": "P6_3/mmc", "property": "plasma frequency and Fermi velocity", "method": {"name": "r²SCAN", "program": "The DFT code and BoltzTraP2 26.3.1", "known_error": "In our tests on 28 metals, its plasma frequencies missed the measured ones by 13% in the median and were mostly too high, most of all in the magnets Fe and FeSn, at 1.7 and 2.6 times the measured."}, "notes": ["BoltzTraP2 interpolated the bands from 216 irreducible k-points. The sums over the Fermi surface are at 300 K, without spin–orbit coupling. The plasma frequency is Drude's, unscreened. All electrons are taken to have one mean free path λ, which isn't calculated. Correlations that make electrons heavier are left out."], "values": {"plasma_frequency_eV": 5.18, "rms_fermi_velocity_1e5_m_per_s": 8.19, "resistivity_times_mean_free_path_1e-16_ohm_m2": 15.5, "lowest_plasma_frequency_eV": 4.68, "highest_plasma_frequency_eV": 5.41, "resistivity_times_mean_free_path_along_best_axis_1e-16_ohm_m2": 14.9, "resistivity_times_mean_free_path_along_worst_axis_1e-16_ohm_m2": 17.0}, "structure": {"cell": {"a": 5.271, "c": 8.432}, "sites": [["Mg", "4f", "1/3", "2/3", 0.0626], ["Pt", "2a", 0, 0, 0], ["Al", "6h", 0.8327, 0.6654, 0.25]], "relaxed_in": "r²SCAN", "starting_structure": "a calculated one from the Alexandria database"}, "ground_state": {"method": "r²SCAN", "program": "dft", "energy_above_hull_meV_per_atom": 0, "magnetic_order": "none"}, "notes_on_the_results": {"notes": ["The plasma frequency is 5.41 eV in the ab plane and 4.68 along c, with a root mean square of 5.18. On their own k-mesh, these sums have 0.26 states per eV and atom at the Fermi level.", "The resistivity times λ is 14.9 × 10⁻¹⁶ Ω m² in the ab plane and 17.0 along c, with a harmonic mean of 15.5."]}, "run_times": {"this_property": ["r²SCAN single point with band energies (12 atoms, 320 k-points, bands at 48 k-points): 12 s on 4 vCPUs (AMD EPYC).", "r²SCAN single point with band energies, 4 runs (12 atoms, 320 k-points): from 10 s (bands at 105 k-points) to 20 s (bands at 320 k-points) on 16 vCPUs (AMD EPYC), summing to 51 s.", "BoltzTraP2, band interpolation and Boltzmann transport, 3 runs (12 atoms): from 9 s (6 bands, 105 irreducible k-points) to 12 s (7 bands, 48 irreducible k-points) on 4 vCPUs (AMD EPYC), summing to 30 s.", "Together these used 16 vCPU-minutes."]}}